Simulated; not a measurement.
{"material": "Pnma PdSi(111) on I4/mmm MoSi₂(001)", "family": "joints between two conductors", "design": {"substrate": "MoSi2", "film": "PdSi", "fit": 1}, "method": "One abrupt interface between two stoichiometric slabs in vacuum, at 0 K, with the film strained to the substrate. Indices are on the axes of each space group's standard setting. Each crystal was relaxed beforehand in r²SCAN+rVV10 in VASP. The learned potential PET-MAD ranked its faces and endings, and with D3 chose the arrangement, and but for magnetic metals and some other magnets set the film's thinning and inner displacements and each slab's far face, which DFT holds as they are. r²SCAN+rVV10 in our DFT code (PAW, 480 eV, dipole correction) relaxed up to 6 Å on each side of the interface, and the same atoms of each slab alone, for up to three pairs of endings. The values are those of the pair with the highest work of separation less the cost of its two cuts, which is the potential's less what the bare slabs gain in DFT.", "check_against_measurements": {"summary": "The works were compared with published values for 30 pairs. The 6 pairs of solid elements, whose values rest on estimated surface energies, were 0.27 J/m² off (root mean square), but the 24 of a metal on a carbide, nitride or boride, mostly measured as liquid drops and then raised by 28% (the median by which the solid metals' calculated surface energies exceed their liquids' measured surface tensions), were 1.3 J/m² too high on average, and their differences hardly beat predicting none (1.15 against 1.26 J/m²). The work functions of 41 faces, nearly all of elements, were 0.31 eV off, and 0.11 eV too low on average. Works between other compounds, and the distance, are unchecked. About a fifth of the library was added after this comparison: most of its magnets, ordered alloys and semimetals, every crystal of over 24 atoms, and those with Pr, Nd or a noble gas.", "properties": {"work of separation": {"bar": "missed, with an error in a change of 1.18 J/m², against a bar of 0.45 and 1.44 for predicting no change", "least_change_taken_as_resolved": "1.45 J/m²"}, "contact potential": {"bar": "missed, with an error in a change of 0.41 eV, against a bar of 0.30 and 0.82 for predicting no change", "least_change_taken_as_resolved": "0.45 eV"}}}, "warnings": ["Nothing tests how far the two crystals would react in time, or whether this interface could be grown. Other faces, endings or oxygen contents can give very different values."], "substrate": {"formula": "MoSi2", "space_group": "I4/mmm", "lattice_lengths_A": [3.198, 3.198, 7.817], "face": "(001)", "cells_in_the_ending": 1, "outer_planes_before_relaxing": "Si, Mo at 1.3 Å, Si at 2.6 Å", "on_the_relaxed_bare_face": "each element's outermost atom lies at a depth of 0.0 Å for Si and 1.2 Å for Mo", "bare_work_function_eV": 4.6}, "film": {"formula": "PdSi", "space_group": "Pnma", "lattice_lengths_A": [5.599, 3.411, 6.148], "face": "(111)", "cells_in_the_ending": 1, "outer_planes_before_relaxing": "Pd₂, PdSi at 1.2 Å, PdSi₂ at 1.5 Å, Si at 1.8 Å", "on_the_relaxed_bare_face": "each element's outermost atom lies at a depth of 0.0 Å for Pd and 0.6 Å for Si", "note": "The lattice lengths are the unstrained crystal's, and the bare levels the strained film's.", "bare_work_function_eV": 4.71}, "fit": "2 cells of PdSi(111) on 9 of MoSi₂(001), with [01-1] along [120], in 92.0 Å² and 161 atoms; the film is strained by +3.6% and −0.4% in the plane and −1.4% along its normal", "values": {"work_of_separation_J_per_m2": 2.65, "shortest_distance_across_A": 2.23, "contact_potential_eV": 0.11}, "standard_errors": {}, "definitions": {"work_of_separation_J_per_m2": "The energy to part the interface into two relaxed slabs, with the film still strained.", "shortest_distance_across_A": "The shortest distance between an atom of the substrate and one of the film.", "contact_potential_eV": "The film's work function less the substrate's, on the bare faces that join."}, "search": ["the learned potential PET-MAD, with D3's dispersion, relaxed 30 placings of 3 pairs of endings, and has a work of separation of 2.62 J/m² for this one", "MoSi₂ ends, before relaxing and in one cell of its face, in Si, Mo at 1.3 Å, Si at 2.6 Å", "PdSi ends, before relaxing and in one cell of its face, in Pd₂, PdSi at 1.2 Å, PdSi₂ at 1.5 Å, Si at 1.8 Å"], "other_endings": ["in the same DFT with PdSi ending in PdSi, PdSi₂ at 0.4 Å, Si at 0.8 Å, Pd₂ at 1.7 Å, which ranks 0.16 J/m² behind: contact potential +0.25 eV and work of separation 2.49 J/m², with a bare work function of 4.84 eV for PdSi and Si–Si nearest across (its joined cell's furthest atom, of Si, moved 1.36 Å; less sure, for a rearranged joined cell)", "in the same DFT with PdSi ending in Pd, PdSi at 0.9 Å, PdSi₂ at 1.2 Å, Si at 1.6 Å (the cut goes through a plane of Pd₂, and leaves it partly filled, with Pd), which ranks 0.24 J/m² behind: contact potential +0.33 eV and work of separation 2.37 J/m², with a bare work function of 4.92 eV for PdSi and Pd–Si nearest across (its joined cell's furthest atom, of Pd, moved 0.87 Å)"], "bonding": "shortest distance across 2.23 Å (Pd–Si, the film's atom first); contacts within 1.17 times their covalent radii and 0.7 Å of both atoms' shortest: Pd–Si 10.9 per nm² at 2.23–2.88 Å, Si–Si 3.3 per nm² at 2.36–2.58 Å, Pd–Mo 1.1 per nm² at 2.88 Å, Si–Mo 1.1 per nm² at 3.05 Å", "structure": {"cell_A": [[3.198, 6.396, 0.0], [-12.792, 3.198, 0.0], [0.0, 0.0, 38.4]], "symbols": "Si Mo Si Si Mo Si Si Mo Si Si Mo Si Si Mo Si Si Mo Si Si Mo Si Si Mo Si Si Mo Si Si Mo Si Si Mo Si Si Mo Si Si Mo Si Si Mo Si Si Mo Si Si Mo Si Si Mo Si Si Mo Si Si Mo Si Si Mo Si Si Mo Si Si Mo Si Si Mo Si Si Mo Si Si Mo Si Si Mo Si Si Mo Si Si Pd Si Si Pd Si Pd Pd Si Pd Si Si Pd Si Pd Pd Si Pd Si Si Pd Si Pd Pd Si Pd Si Si Pd Si Pd Pd Si Pd Si Si Pd Si Pd Pd Si Pd Si Si Pd Si Pd Pd Si Pd Si Si Pd Si Pd Pd Si Pd Si Si Pd Si Pd Pd Si Pd Si Si Pd Si Pd Pd Si Pd Si Si Pd Si Pd Pd", "substrate_atoms": 81, "positions_from_the_learned_potential_A": [[-7.99, 4.79, 7.59], [-9.59, 3.2, 8.83], [-7.99, 4.8, 10.08], [-6.4, 6.4, 11.39], [-7.99, 4.8, 12.66], [-9.59, 3.18, 13.92], [-8.0, 4.78, 15.24], [-9.6, 3.15, 16.4], [-8.1, 4.77, 17.79], [-7.99, 7.99, 7.59], [-9.59, 6.39, 8.83], [-7.99, 7.99, 10.08], [-9.59, 3.2, 11.39], [-7.99, 7.99, 12.66], [-9.6, 6.39, 13.94], [-8.04, 7.98, 15.21], [-9.63, 6.38, 16.51], [-8.03, 8.03, 17.8], [-4.79, 4.79, 7.59], [-6.4, 3.2, 8.83], [-4.8, 4.8, 10.08], [-3.2, 6.4, 11.39], [-4.8, 4.8, 12.66], [-6.4, 3.2, 13.97], [-4.79, 4.79, 15.26], [-6.39, 3.21, 16.57], [-4.82, 5.12, 17.71], [-4.79, 7.99, 7.59], [-6.4, 6.39, 8.83], [-4.8, 7.99, 10.08], [-6.4, 3.2, 11.39], [-4.8, 7.99, 12.66], [-6.4, 6.4, 13.94], [-4.77, 7.99, 15.26], [-6.47, 6.4, 16.49], [-5.07, 8.03, 17.84], [-1.6, 4.79, 7.59], [-3.2, 3.2, 8.83], [-1.6, 4.8, 10.08], [-0.0, 6.4, 11.39], [-1.6, 4.8, 12.66], [-3.18, 3.22, 13.97], [-1.58, 4.79, 15.29], [-3.16, 3.27, 16.64], [-1.46, 4.89, 17.86], [-4.79, 1.6, 7.59], [-3.2, 6.39, 8.83], [-4.8, 1.6, 10.08], [-3.2, 3.2, 11.39], [-4.8, 1.6, 12.66], [-3.19, 6.4, 13.96], [-4.77, 1.64, 15.25], [-3.15, 6.44, 16.5], [-4.61, 1.54, 17.75], [-11.19, 4.79, 7.59], [-9.59, 9.59, 8.83], [-11.19, 4.8, 10.08], [-9.59, 6.4, 11.39], [-11.19, 4.8, 12.66], [3.18, 6.39, 13.93], [-11.21, 4.79, 15.2], [3.18, 6.36, 16.44], [-11.12, 4.55, 17.64], [1.6, 4.79, 7.59], [-0.0, 3.2, 8.83], [1.6, 4.8, 10.08], [-0.0, 0.0, 11.39], [1.6, 4.8, 12.66], [-0.01, 3.2, 13.95], [1.59, 4.77, 15.23], [0.02, 3.17, 16.53], [1.62, 4.86, 17.81], [-1.6, 1.6, 7.59], [-0.0, 6.39, 8.83], [-1.6, 1.6, 10.08], [-0.0, 3.2, 11.39], [-1.6, 1.6, 12.66], [0.01, 6.4, 13.94], [-1.59, 1.63, 15.27], [0.04, 6.4, 16.46], [-1.64, 1.46, 17.87], [0.79, 6.4, 30.81], [-1.18, 4.96, 30.62], [-10.09, 6.08, 30.66], [0.21, 2.87, 30.64], [-2.48, 2.39, 30.37], [-7.83, 9.11, 30.3], [-0.33, 0.66, 29.56], [1.36, 4.61, 29.12], [-0.87, 5.72, 28.41], [-9.33, 5.92, 28.2], [0.91, 2.38, 28.18], [-1.77, 2.12, 28.07], [-10.75, 3.4, 27.84], [-9.59, 8.45, 27.75], [0.95, 6.37, 26.9], [-0.49, 3.84, 26.67], [-9.16, 6.54, 25.88], [-11.2, 5.2, 25.68], [-0.98, 1.7, 25.53], [-10.06, 2.97, 25.5], [-9.44, 9.06, 25.36], [1.31, 4.52, 25.16], [-0.99, 5.59, 24.37], [-2.42, 3.08, 24.11], [-11.04, 5.8, 23.27], [-0.3, 1.25, 23.15], [-2.86, 0.9, 23.06], [-8.78, 8.62, 22.88], [1.48, 5.12, 22.83], [-0.6, 3.8, 22.61], [-9.29, 6.48, 21.66], [-10.75, 3.93, 21.44], [-0.19, 2.12, 20.85], [-2.26, 0.64, 20.71], [-7.96, 8.12, 20.21], [2.15, 4.97, 20.39], [-0.6, 4.49, 20.18], [-2.47, 2.98, 19.76], [-11.15, 6.09, 19.35], [0.13, 0.4, 19.29], [-5.6, 8.0, 30.81], [-7.57, 6.56, 30.62], [-3.69, 4.48, 30.66], [-6.19, 4.47, 30.64], [-8.88, 3.99, 30.37], [-1.43, 7.52, 30.3], [-6.72, 2.26, 29.56], [-5.04, 6.21, 29.12], [-7.26, 7.32, 28.41], [-2.93, 4.32, 28.2], [-5.49, 3.98, 28.18], [-8.16, 3.72, 28.07], [-4.35, 1.8, 27.84], [-3.19, 6.85, 27.75], [-5.44, 7.97, 26.9], [-6.89, 5.44, 26.67], [-2.76, 4.94, 25.88], [-4.8, 3.6, 25.68], [-7.37, 3.3, 25.53], [-3.67, 1.37, 25.5], [-3.04, 7.46, 25.36], [-5.08, 6.12, 25.16], [-7.39, 7.19, 24.37], [-8.85, 4.68, 24.06], [-4.72, 4.18, 23.32], [-6.78, 2.81, 23.11], [-9.34, 2.49, 22.93], [-2.43, 7.02, 22.94], [-5.0, 6.65, 22.79], [-7.06, 5.33, 22.59], [-2.86, 4.85, 21.91], [-4.26, 2.33, 21.72], [-6.67, 3.37, 20.76], [-5.51, 8.44, 20.56], [-1.6, 6.6, 20.53], [-4.32, 6.03, 20.34], [-6.76, 5.88, 20.31], [-8.89, 4.57, 19.99], [-4.71, 3.65, 19.38], [-3.18, 7.82, 19.2]], "relaxed_positions_A": [[-7.99, 4.79, 7.59], [-9.59, 3.2, 8.83], [-7.99, 4.8, 10.08], [-6.4, 6.4, 11.39], [-7.99, 4.8, 12.66], [-9.6, 3.18, 13.93], [-8.02, 4.76, 15.27], [-9.61, 3.14, 16.45], [-8.13, 4.7, 17.82], [-7.99, 7.99, 7.59], [-9.59, 6.39, 8.83], [-7.99, 7.99, 10.08], [-9.59, 3.2, 11.39], [-7.99, 7.99, 12.66], [-9.59, 6.39, 13.95], [-8.04, 7.98, 15.24], [-9.61, 6.37, 16.57], [-8.04, 8.04, 17.84], [-4.79, 4.79, 7.59], [-6.4, 3.2, 8.83], [-4.8, 4.8, 10.08], [-3.2, 6.4, 11.39], [-4.8, 4.8, 12.66], [-6.41, 3.2, 13.97], [-4.79, 4.8, 15.29], [-6.41, 3.2, 16.6], [-4.83, 5.05, 17.72], [-4.79, 7.99, 7.59], [-6.4, 6.39, 8.83], [-4.8, 7.99, 10.08], [-6.4, 3.2, 11.39], [-4.8, 7.99, 12.66], [-6.4, 6.4, 13.95], [-4.78, 7.97, 15.29], [-6.46, 6.39, 16.52], [-5.07, 8.06, 17.88], [-1.6, 4.79, 7.59], [-3.2, 3.2, 8.83], [-1.6, 4.8, 10.08], [-0.0, 6.4, 11.39], [-1.6, 4.8, 12.66], [-3.18, 3.21, 13.96], [-1.59, 4.79, 15.32], [-3.15, 3.25, 16.76], [-1.42, 4.86, 17.92], [-4.79, 1.6, 7.59], [-3.2, 6.39, 8.83], [-4.8, 1.6, 10.08], [-3.2, 3.2, 11.39], [-4.8, 1.6, 12.66], [-3.18, 6.39, 13.97], [-4.76, 1.64, 15.29], [-3.16, 6.43, 16.55], [-4.64, 1.54, 17.75], [-11.19, 4.79, 7.59], [-9.59, 9.59, 8.83], [-11.19, 4.8, 10.08], [-9.59, 6.4, 11.39], [-11.19, 4.8, 12.66], [3.19, 6.39, 13.93], [-11.2, 4.79, 15.24], [3.19, 6.38, 16.47], [-11.09, 4.55, 17.69], [1.6, 4.79, 7.59], [-0.0, 3.2, 8.83], [1.6, 4.8, 10.08], [-0.0, 0.0, 11.39], [1.6, 4.8, 12.66], [-0.01, 3.2, 13.96], [1.6, 4.77, 15.26], [0.03, 3.17, 16.55], [1.66, 4.9, 17.83], [-1.6, 1.6, 7.59], [-0.0, 6.39, 8.83], [-1.6, 1.6, 10.08], [-0.0, 3.2, 11.39], [-1.6, 1.6, 12.66], [0.01, 6.4, 13.95], [-1.58, 1.63, 15.3], [0.04, 6.41, 16.51], [-1.63, 1.46, 17.87], [0.78, 6.46, 30.92], [-1.19, 5.02, 30.72], [-10.1, 6.14, 30.76], [0.2, 2.93, 30.75], [-2.49, 2.45, 30.47], [-7.84, 9.17, 30.4], [-0.34, 0.72, 29.67], [1.35, 4.67, 29.23], [-0.88, 5.78, 28.51], [-9.34, 5.98, 28.31], [0.9, 2.44, 28.29], [-1.78, 2.18, 28.18], [-10.75, 3.46, 27.94], [-9.6, 8.51, 27.86], [0.95, 6.43, 27.01], [-0.5, 3.9, 26.78], [-9.17, 6.6, 25.98], [-11.21, 5.26, 25.78], [-0.99, 1.76, 25.64], [-10.07, 3.03, 25.61], [-9.44, 9.12, 25.47], [1.31, 4.58, 25.27], [-1.0, 5.65, 24.47], [-2.44, 3.13, 24.22], [-11.04, 5.83, 23.36], [-0.31, 1.33, 23.21], [-2.87, 0.96, 23.14], [-8.81, 8.68, 22.97], [1.45, 5.16, 22.92], [-0.67, 3.87, 22.71], [-9.35, 6.58, 21.72], [-10.77, 3.96, 21.48], [-0.2, 2.15, 20.9], [-2.29, 0.73, 20.77], [-7.99, 8.15, 20.24], [2.06, 5.02, 20.42], [-0.62, 4.5, 20.31], [-2.5, 3.02, 19.73], [-11.23, 6.15, 19.33], [0.1, 0.44, 19.31], [-5.61, 8.06, 30.92], [-7.58, 6.62, 30.72], [-3.7, 4.54, 30.76], [-6.2, 4.53, 30.75], [-8.89, 4.05, 30.47], [-1.44, 7.58, 30.4], [-6.73, 2.32, 29.67], [-5.04, 6.27, 29.23], [-7.27, 7.38, 28.51], [-2.94, 4.38, 28.31], [-5.49, 4.04, 28.29], [-8.17, 3.78, 28.18], [-4.36, 1.86, 27.94], [-3.2, 6.91, 27.86], [-5.45, 8.02, 27.01], [-6.89, 5.5, 26.78], [-2.77, 5.0, 25.98], [-4.81, 3.66, 25.78], [-7.38, 3.36, 25.64], [-3.68, 1.43, 25.61], [-3.05, 7.52, 25.47], [-5.09, 6.18, 25.27], [-7.4, 7.25, 24.47], [-8.87, 4.72, 24.17], [-4.72, 4.2, 23.41], [-6.8, 2.87, 23.23], [-9.34, 2.55, 22.98], [-2.48, 7.03, 23.04], [-5.02, 6.7, 22.89], [-7.09, 5.39, 22.74], [-2.93, 4.88, 21.94], [-4.35, 2.29, 21.79], [-6.71, 3.45, 20.87], [-5.52, 8.49, 20.63], [-1.65, 6.62, 20.56], [-4.36, 6.17, 20.38], [-6.79, 5.96, 20.49], [-8.85, 4.63, 20.07], [-4.71, 3.87, 19.6], [-3.16, 7.95, 19.24]], "largest_force_eV_per_A": 0.065}, "run_times": ["structure search with the learned potential PET-MAD and D3 (161 atoms): 333 s on 16 vCPUs (AMD EPYC).", "r²SCAN+rVV10 relaxation of a slab in our DFT code, 7 runs (80 to 161 atoms): 104 to 661 s each on 16 vCPUs (Intel Xeon).", "r²SCAN+rVV10 single point of a slab in our DFT code, 3 runs (161 atoms): 234 to 475 s each on 60 vCPUs (AMD EPYC, Intel Xeon).", "r²SCAN+rVV10 single point of a slab in our DFT code, 4 runs (80 to 81 atoms): 131 to 256 s each on 16 vCPUs (Intel Xeon)."]}